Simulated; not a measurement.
{"formula": "Gd2HgC2", "space_group": "C2/c", "property": "relaxed structure and formation energy", "method": {"name": "r²SCAN", "program": "our DFT code", "known_error": "On alloys and other crystals with few anions or none in our tests, it missed measured formation enthalpies by 0.05 eV per atom and volumes by 1.5% on average. Its competing phases and elements may have used any of our builds. Put on one zero, their energies agreed within 0.13 meV per atom in nine of ten, but about one magnetic run in fifty ended in another state."}, "notes": ["A learned potential took the relaxation's first steps, and DFT finished it. No distortion of lower symmetry was looked for, except any that an order of spins or orbitals brings, so the crystal may be unstable against one.", "The values with spin–orbit coupling rest on a further run, with no atom moved and the spins started along c. All the others leave it out. In our tests on six compounds, our DFT code and VASP differed by 0.01 eV per atom on average in the coupling's effect on the formation energy.", "The hull is built from a list of measured and predicted phases of these elements, in the same method. Most of those were relaxed by a learned potential and then loosely by DFT, which in a few left the potential's cell as it was.", "The states at the Fermi level are averaged over about 0.1 eV.", "Our list of phases has no other structure of this formula, so none was compared.", "r²SCAN can choose the wrong magnetic order in a metal."], "values": {"formation_energy_eV_per_atom": -0.431, "energy_above_hull_meV_per_atom": 0, "cohesive_energy_eV_per_atom": 5.18, "band_gap_eV": 0.0, "states_at_fermi_level_per_eV_per_atom": 0.21, "unenhanced_sommerfeld_coefficient_mJ_per_K2_per_mol_of_atoms": 0.49, "density_g_per_cm3": 9.23, "volume_Å3_per_atom": 19.4, "magnetic_order": "antiferromagnetic", "kind_of_order_is_decided_in_this_method": true, "net_moment_μB_per_formula_unit": 0.0, "formation_energy_with_spin_orbit_eV_per_atom": -0.45, "band_gap_with_spin_orbit_eV": 0.0, "states_at_fermi_level_with_spin_orbit_per_eV_per_atom": 0.2, "dimensions_of_bonding": 3, "is_polar": false, "nearest_neighbours_Å": {"C–C": 1.34, "Gd–C": 2.34, "Gd–Hg": 3.11}, "neighbours": {"Gd": "5 C at 2.34 to 2.73 Å, 3 Hg (1 at 3.11, 1 at 3.12 and 1 at 3.40 Å) and 4 Gd (2 at 3.52 and 2 at 3.66 Å)", "Hg": "6 Gd (2 at 3.11, 2 at 3.12 and 2 at 3.40 Å) and 2 Hg at 3.52 Å", "C": "1 C at 1.34 Å and 5 Gd at 2.34 to 2.73 Å"}, "lowest_mixture_of_other_formulas": [{"formula": "Gd4C7", "space_group": "P2_1/c", "share_of_atoms": 0.629, "formation_energy_eV_per_atom": -0.361, "structure_is_from": "our own calculations"}, {"formula": "GdHg", "space_group": "Pm-3m", "share_of_atoms": 0.286, "formation_energy_eV_per_atom": -0.548, "structure_is_from": "the Materials Project"}, {"formula": "GdHg2", "space_group": "P6/mmm", "share_of_atoms": 0.086, "formation_energy_eV_per_atom": -0.491, "structure_is_by_analogy": true}], "energy_above_that_mixture_meV_per_atom": -6}, "structure": {"cell": {"a": 15.722, "b": 3.984, "c": 6.826, "beta": 114.82}, "sites": [["Gd", "8f", 0.1524, 0.1675, 0.0965], ["Hg", "4e", 0, 0.3929, 0.25], ["C", "8f", 0.2244, 0.3723, 0.5165]], "relaxed_in": "r²SCAN", "before_relaxation": {"source": "a guess, made by putting other elements into another crystal's structure, and relaxing or resizing it with learned potentials", "space_group": "C2/c", "cell": {"a": 15.719, "b": 3.958, "c": 6.762, "beta": 113.13}, "sites": [["Gd", "8f", 0.152, 0.1622, 0.1031], ["Hg", "4e", 0, 0.4311, 0.25], ["C", "8f", 0.2248, 0.3729, 0.5196]]}}, "notes_on_the_results": {"notes": ["Through its 5 C, Gd shares faces with 2 Gd, edges with 5 Gd, and corners with 4 Gd (Gd–C–Gd 108 to 117°). That count leaves out Hg.", "The formation energy is relative to ferromagnetic hcp Gd, solid Hg and graphite.", "It has no gap, as the valence and conduction bands overlap, by at least 0.58 eV.", "With spin–orbit coupling it has no gap, as the valence and conduction bands overlap by at least 0.51 eV. Without it there is none, as they overlap by at least 0.58 eV. The two overlaps come from different k-points, so a change in them needn't all be the coupling's."]}, "run_times": {"relaxation_and_ground_state": ["The learned potential PET-OMat, first guess at the structure, which DFT may not use (10 atoms): 6 s on 4 vCPUs (Intel Xeon).", "Our DFT code, r²SCAN single point (10 atoms, 48 k-points, spin-polarised): 28 s on 4 vCPUs (Intel Xeon).", "Our DFT code, r²SCAN single point, 15 runs (spin-polarised): from 9 s to 58 s (both of those: 10 atoms, 200 k-points, light settings) on 16 vCPUs (Intel Xeon), summing to 7.2 min.", "Our DFT code, r²SCAN relaxation, 3 runs (10 atoms, spin-polarised, 6 steps): from 43 s (200 k-points) to 2.0 min (480 k-points) on 16 vCPUs (Intel Xeon), summing to 4.0 min.", "Our DFT code, r²SCAN single point with band energies, 3 runs (10 atoms, 480 k-points, spin-polarised): from 58 s (bands at 33 k-points) to 93 s (bands at 296 k-points) on 16 vCPUs (Intel Xeon), summing to 3.6 min.", "Our DFT code, r²SCAN single point with density of states (10 atoms, 135 k-points, 1,080-point k-mesh for the density of states, spin-polarised): 39 s on 16 vCPUs (Intel Xeon).", "Our DFT code, r²SCAN+SOC single point with density of states (10 atoms, 135 k-points, 1,080-point k-mesh for the density of states): 4.7 min on 16 vCPUs (Intel Xeon).", "Our DFT code, r²SCAN+SOC single point with band energies (10 atoms, 135 k-points, bands at 13 k-points): 66 s on 16 vCPUs (Intel Xeon).", "Together these used 5.7 vCPU-hours."]}}